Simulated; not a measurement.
{"formula": "MgCuGa", "space_group": "P-62m", "property": "orbital make-up of the electronic states", "method": {"name": "r²SCAN, with Löwdin's projections of the states", "program": "our DFT code", "known_error": "In our tests on 61 crystals, our DFT code and VASP agreed within 0.05 eV on a centre and 1 point on a share nine times in ten, but another choice of orbitals often changes a share by 10 to 60% of itself, and typically moves a centre by 0.1 eV, or by 0.3 for an early metal's d and 0.7 for a metal's p."}, "notes": ["Our DFT code projects the states on free atoms' orbitals, made orthogonal by Löwdin's method, and our own script averages over energy, so counts and shares are approximate.", "A shell's centre is the mean energy of the middle 80% of its filled states, over all its element's atoms, and its marks are the means around their 10% and 90% points. Its count includes its share of the bonds, so a formally empty shell has one too.", "Energies are from the Fermi level, and states are counted down to −12 eV, or −17 for Ga 4s and Ga 4p. A shell may have gaps between its marks, so its centre is a mean and needn't be a level. Weight in a distant band can pull a mark far out, and the centre too.", "Densities of states are of both spins, and are converged to about 5%, except beside narrow peaks and in dips. Those at the Fermi level are averaged over about 0.1 eV, so beside a steep edge they take in its tail.", "The rest of the states lies in shells that aren't named, such as most elements' outer s, or in no orbital, as between the atoms. Most metals' empty p shells aren't projected on, so their neighbours' counts and shares take in part of that weight."], "values": {"filled_shells": {"Cu 3d": {"electrons_per_atom": 9.8, "centre_eV": -3.51, "lower_mark_eV": -4.2, "upper_mark_eV": -2.7}, "Ga 4s": {"electrons_per_atom": 1.5, "centre_eV": -6.41, "lower_mark_eV": -9.3, "upper_mark_eV": -1.6}, "Ga 4p": {"electrons_per_atom": 3.0, "centre_eV": -3.26, "lower_mark_eV": -7.0, "upper_mark_eV": -0.6}}, "states_at_the_fermi_level_per_eV_per_atom": 0.27, "mean_states_per_eV_per_atom_in_ranges_from_the_fermi_level": {"−1.5 to 0 eV": 0.31, "−0.3 to 0 eV": 0.26, "0 to 0.3 eV": 0.25, "0 to 1.5 eV": 0.25}, "shares_at_the_fermi_level_percent": {"Ga 4p": 52, "Cu 3d": 8, "Ga 4s": 8, "the rest": 32}, "states_at_the_fermi_level_per_eV_per_atom_of_its_element": {"Cu 3d": 0.067, "Ga 4s": 0.066, "Ga 4p": 0.42}}, "structure": {"cell": {"a": 7.204, "c": 3.084}, "sites": [["Mg", "3f", 0.378, 0, 0], ["Cu", "1a", 0, 0, 0], ["Cu", "2d", "1/3", "2/3", 0.5], ["Ga", "3g", 0.7123, 0, 0.5]], "relaxed_in": "r²SCAN", "starting_structure": "a calculated one from the Open Quantum Materials Database"}, "ground_state": {"method": "r²SCAN", "program": "our DFT code", "energy_above_hull_meV_per_atom": 60, "magnetic_order": "none"}, "notes_on_the_results": {"notes": ["Within 1.5 eV of the Fermi level the density of states, per eV and atom and averaged over about 0.1 eV, is highest (0.37) at the lower end of that range. Within 1.5 eV of the Fermi level it is lowest (0.22) at +1.35 eV.", "The remaining notes are on the crystal's structure and ground state.", "The crystal lies 60 meV per atom above another structure of this formula, one from our own calculations in space group Cmcm."]}, "run_times": {"this_property": ["Our DFT code, r²SCAN single point with density of states (9 atoms, 432 k-points, 2,541-point k-mesh for the density of states): 24 s on 16 vCPUs (Intel Xeon)."]}}